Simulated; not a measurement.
{"property": "core-level binding energies and their shifts (XPS)", "surface": "amorphous InGaZnO₄ with 6.9 OH per nm²", "species": "Mo(CO)6 (hexacarbonylmolybdenum), adsorbed whole. No atom of it is within bonding distance of the surface. It accepts 1 hydrogen bond.", "structure_from": "r²SCAN+rVV10 in our DFT code relaxed it, after a search with a learned potential. It's the lowest structure found in which the adsorbate stays whole, and its reactions, which may lead lower, weren't searched for. In that functional it lies at -0.72 eV from the clean slab and the free adsorbate.", "series": ["Core levels after adsorption of compounds of Mo on amorphous InGaZnO₄ with 6.9 OH per nm², changing the ligands", "Core levels after adsorption of Mo(CO)6 on hydroxylated amorphous oxides, changing the oxide"], "slab": "The slab was cut from a glass that the learned potential PET-MAD-S 1.6 quenched from the melt, and that r²SCAN+rVV10 relaxed to zero stress. Its lower part is held, and carries three split water molecules. That potential placed the water, and annealed the slab, and r²SCAN+rVV10 then chose among several forms. Here its cell has 61 O, 12 Zn, 12 In, 12 Ga, 14 H, Mo and 6 C in all, on 1.16 nm², which makes 0.86 of the added species per nm². This is one patch of 1.2 nm² of one glass, whose sites differ from each other and from other patches'. The clean face is metastable, as a rearranged form of a slab of 105 atoms lies about 0.4 eV lower in r²SCAN+rVV10.", "definition": "A binding energy is the energy that takes one electron out of that atom's core shell, with the other electrons relaxed and the nuclei held, as in the main line of an X-ray photoelectron spectrum (XPS). It counts from the clean face's vacuum level, with the substrate's own lines held where they are on the clean face, as spectra are aligned in practice. A measured spectrum counts from the sample's Fermi level, and so lies several eV lower, so it's the distances between the lines here, the substrate's included, that compare with one. A shift is this line less the other, so that a positive one is a higher binding energy. Its initial-state part is the change in the depth of the shell's Kohn–Sham level without a hole, and its final-state part is the rest, which is negative where the hole is better screened. Satellites, multiplets and vibrations are left out.", "method": "Plane-wave PAW DFT in VASP 6.6.1, in r²SCAN, HSE06 and PBEsol, all on that one structure, with a cutoff of 450 eV, real-space projectors, Gaussian smearing of 0.05 eV, the Γ point, and the Coulomb kernel cut off across the vacuum. The PAW files are O, Zn, In_d, Ga_d, H, Mo_sv and C. Each energy is the difference of two self-consistent total energies, with and without the hole (ΔSCF). The hole is spherical and has no spin, and the rest of the core is frozen. The runs have no spin. The electron leaves the slab. Our own classical correction turns the thin slab, with a hole in every cell, into a thick solid with one hole. It treats the hole as a charge in a layered dielectric (after Komsa and Pasquarello, Phys. Rev. Lett. 110, 095505, 2013), whose permittivity is the slab's own answer to a field in r²SCAN. With a hole the bands' fillings are held, with few or no empty bands, so VASP's warnings of too few bands and of their order are expected. The energy is minimised until a step gains under 3 meV, or for at most 16 steps (twice, if those still gain over 30), in PBEsol from the ground state's orbitals, and then in each other functional from the last one's. That aims at the state which grows out of the ground state, though where the hole pulls an empty level down, electrons can drift into it. Charges are Bader's, from critic2, and count the hole's own. They're only a rough guide to a shift, since a hole makes its atom's basin swell, and the border between two atoms of one element moves easily. So a species' gain of Bader electrons overstates what the hole draws from the slab, most of all where its atom is bonded to the surface. A bond here is a distance within about 0.4 Å of the sum of two covalent radii.", "scale": "", "known_errors": "Our lab check was on OH, water and small molecules on oxides, half of them on TiO₂. r²SCAN missed 14 measured shifts between two lines of one element in one sample by 0.30 eV on average, or 11% of their mean size (HSE06 by 0.31 eV and PBEsol by 0.29 eV), and by 1.1 at most, and had the right sign in 14 of the 14 of 0.2 eV or more. It missed 4 distances between lines of unlike elements by 0.34 eV on average, or 0.16% (HSE06 by 0.26 eV and PBEsol by 0.53 eV), and by 0.5 at most. That met our own marks. It had no case like this one, with such a species on this sort of substrate, so these values' errors may be larger. A transition metal's own line in a compound is less sure: r²SCAN missed 6 measured shifts of Ti, Cr, Fe and Co between gases by 0.45 eV on average, or 18% (HSE06 by 0.30 eV). The scale of Mo, Ga, In and Zn is set in a metallic crystal, and carries over to other materials less well. On such scales r²SCAN's binding energies of gases were off from measurements by -0.1 to +0.1 eV for Sn, -1.2 to -0.3 eV for Ti, -1.1 to -0.3 eV for Cr, +0.3 to +0.4 eV for Fe and +0.2 to +0.9 eV for Co (at most 0.3%), and no other element was tested. A distance between such a line and another element's has that error too, and shifts between like compounds should be surer. On the molecules by which we chose the PAW files, r²SCAN's shifts differed on average from those of all-electron PySCF, whose whole core relaxes, by 0.17 eV for Mo (3%; 4 molecules; 0.04 eV in the final-state part alone), 0.03 eV for O (2%; 8 molecules; 0.05 eV in the final-state part alone), 0.05 eV for C (1%; 10 molecules; 0.03 eV in the final-state part alone), 0.04 eV for Ga (2%; 4 molecules; 0.29 eV in the final-state part alone), 0.04 eV for In (2%; 3 molecules; 0.08 eV in the final-state part alone) and 0.14 eV for Zn (6%; 3 molecules; 0.29 eV in the final-state part alone). In tests on a few insulators and semiconductors, a line moved by 0.03 eV on average and 0.16 at most with the holes twice as far apart, at the same coverage (21 holes, in PBEsol); by 0.03 eV on average and 0.10 at most with a thicker slab (9 holes, in PBEsol); by 0.01 eV on average and 0.08 at most with a finer k-mesh (15 holes, in PBEsol); by 0.03 eV on average and 0.13 at most with a cutoff of 600 eV and exact projectors (9 holes, in r²SCAN). Between our thin slabs of one compound, the distance of the substrate's own lines from each other varies by up to about 0.4 eV (0.7 in SrTiO₃). No shift of a surface species from a free molecule was checked against measurements, and such a one also has the error of the face's vacuum level. The lines are for this coverage, and include the field of the species in the other cells. In three PBEsol tests outside metals, a quarter of the coverage moved a line by 0.14 to 0.37 eV, or 14 to 27% of the species' change to the vacuum level. A line also depends on its structure: bonds 0.02 Å shorter moved one molecule's Hf 4f by 0.22 eV.", "substrate": {"about": "Its own lines are of a hole on one atom near the clean slab's middle, which is only 5 Å under its outermost atoms, moved by their initial-state shifts to the mean of that element's atoms there.", "binding_energy_eV": {"In 3d5/2": {"r²SCAN": 448.97, "HSE06": 449.05, "PBEsol": 448.82}, "Ga 2p3/2": {"r²SCAN": 1121.72, "HSE06": 1121.84, "PBEsol": 1121.49}, "Zn 2p3/2": {"r²SCAN": 1025.85, "HSE06": 1025.97, "PBEsol": 1025.75}, "O 1s": {"r²SCAN": 534.55, "HSE06": 534.54, "PBEsol": 534.64}}, "standard_deviation_of_those_atoms'_levels_in_r²SCAN_eV": {"In": 0.35, "Ga": 0.36, "Zn": 0.21, "O": 0.43}, "electronic_permittivity_in_the_slab's_middle_in_r²SCAN": 4.0, "change_of_the_vacuum_level_from_the_clean_face's_in_r²SCAN_eV": 0.19}, "lines": [{"line": "Mo 3d5/2", "atom": "Mo1", "which_is": "Mo in Mo(CO)6 (which has no bond to the surface), bonded to 6 C", "atoms_like_it_with_itself": 1, "bond_lengths_ang": {"C": [2.03, 2.05, 2.05, 2.05, 2.06, 2.08]}, "height_over_the_clean_face's_outermost_heavy_atom_ang": 2.1, "binding_energy_eV": {"r²SCAN": 233.68, "HSE06": 233.72, "PBEsol": 233.56}, "shifts": [{"from": "free Mo(CO)6's Mo bonded to 6 C", "eV": {"r²SCAN": -1.17, "HSE06": -1.13, "PBEsol": -1.23}, "initial-state_part_in_r²SCAN_eV": -0.33, "final-state_part_in_r²SCAN_eV": -0.84}], "in_r²SCAN": {"bader_charge_without_and_with_the_hole_e": [1.4, 1.12], "species'_gain_of_bader_electrons_with_the_hole": 0.05, "correction_for_the_hole's_images_already_included_eV": 3.27}}, {"line": "O 1s", "atom": "O2", "which_is": "O in Mo(CO)6 (which has no bond to the surface), bonded to C", "atoms_like_it_with_itself": 6, "bond_lengths_ang": {"C": [1.14]}, "height_over_the_clean_face's_outermost_heavy_atom_ang": 2.7, "binding_energy_eV": {"r²SCAN": 538.69, "HSE06": 538.74, "PBEsol": 538.64}, "shifts": [{"from": "the substrate's own line", "eV": {"r²SCAN": 4.15, "HSE06": 4.21, "PBEsol": 3.99}, "initial-state_part_in_r²SCAN_eV": 3.07, "final-state_part_in_r²SCAN_eV": 1.08}, {"from": "free Mo(CO)6's O bonded to C", "eV": {"r²SCAN": -1.09, "HSE06": -1.05, "PBEsol": -1.16}, "initial-state_part_in_r²SCAN_eV": -0.32, "final-state_part_in_r²SCAN_eV": -0.77}], "in_r²SCAN": {"bader_charge_without_and_with_the_hole_e": [-1.15, -0.69], "species'_gain_of_bader_electrons_with_the_hole": 0.06, "range_of_the_like_atoms'_initial-state_shifts_from_this_one_eV": [-0.03, 0.07], "correction_for_the_hole's_images_already_included_eV": 3.29}}, {"line": "C 1s", "atom": "C3", "which_is": "C in Mo(CO)6 (which has no bond to the surface), bonded to O and Mo", "atoms_like_it_with_itself": 6, "bond_lengths_ang": {"O": [1.14], "Mo": [2.05]}, "height_over_the_clean_face's_outermost_heavy_atom_ang": 4.1, "binding_energy_eV": {"r²SCAN": 292.21, "HSE06": 292.62, "PBEsol": 292.15}, "shifts": [{"from": "free Mo(CO)6's C bonded to O and Mo", "eV": {"r²SCAN": -1.19, "HSE06": -1.14, "PBEsol": -1.25}, "initial-state_part_in_r²SCAN_eV": -0.29, "final-state_part_in_r²SCAN_eV": -0.9}], "in_r²SCAN": {"bader_charge_without_and_with_the_hole_e": [0.89, 0.37], "species'_gain_of_bader_electrons_with_the_hole": 0.06, "range_of_the_like_atoms'_initial-state_shifts_from_this_one_eV": [-0.06, 0.07], "correction_for_the_hole's_images_already_included_eV": 3.33}}], "agreement_of_the_functionals": {"shifts_whose_sign_they_agree_on": 4, "shifts_whose_sign_they_disagree_on": 0, "their_mean_span": "0.13 eV, or 7% of the shifts' mean size"}, "clean_face's_top_atoms'_binding_energies_in_r²SCAN_eV": ["O bonded to H, Ga and In, 2.7 Å deep: 535.99", "O bonded to H, Ga and In, 0.3 Å deep: 537.20", "O bonded to H and Ga, 0.0 Å deep: 536.09", "O bonded to H and Ga, 0.4 Å deep: 536.46", "O bonded to H and 2 Zn, 1.8 Å deep: 536.45", "O bonded to H, In and Zn, 0.5 Å deep: 535.83"], "structure": {"about": "In Å, with z along the outward normal. The atoms with lines are numbered, and the rest of the species and the slab's nearest atoms follow.", "cell_ang": [[10.829, 0.0, 0.0], [0.318, 10.751, 0.0], [0.0, 0.0, 27.0]], "atoms": ["Mo1 0.00 0.00 0.00", "O2 1.75 -2.61 0.57", "C3 -0.08 0.41 2.01", "C 1.13 -1.67 0.37", "C -1.69 -1.12 0.19", "O -2.64 -1.74 0.33", "C 0.16 -0.41 -2.00", "O 0.27 -0.68 -3.11", "O -0.11 0.64 3.13", "C 1.75 1.12 -0.14", "O 2.72 1.71 -0.17", "C -1.21 1.62 -0.38", "O -1.94 2.48 -0.55", "H -3.49 -2.43 -1.59", "H -0.55 -2.83 -2.89", "H 3.37 -1.96 -1.40", "H -3.16 4.35 -2.06", "H -0.67 2.08 -3.15", "O 3.15 -1.09 -1.74", "O -3.17 -2.54 -2.49", "O -2.43 4.60 -2.64", "O -1.28 1.87 -3.88", "H -2.32 0.43 -4.35", "O -0.55 -3.67 -3.37", "O 1.34 2.65 -2.81", "H -5.66 3.24 -1.52", "O 0.08 -2.26 -6.00", "H 1.30 3.56 -2.52", "Zn -0.09 1.76 -5.46", "Ga 0.56 -3.61 -4.88", "O 1.83 1.57 -5.41", "O -2.84 -0.25 -4.82", "O -5.01 3.30 -2.22"]}, "run_times": ["the ground state of a slab in VASP, in PBEsol and then r²SCAN and then HSE06, with its answer to a field (118 atoms): 2,074 s on 16 vCPUs (AMD EPYC).", "a core hole of a slab in VASP, in PBEsol and then r²SCAN and then HSE06, 3 runs (118 atoms): 1,598 to 2,126 s each on 16 vCPUs (AMD EPYC, Intel Xeon)."]}